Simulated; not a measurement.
{"formula": "BaMo6Te6", "space_group": "P-6", "property": "optical response and colour of a metal", "method": {"name": "r²SCAN+rVV10", "program": "dft", "known_error": "In our tests on 21 metals, its reflectance near 633 nm missed the measured one by 4 percentage points in the median, but by 19 to 28 in copper, TiN and AuAl₂, and in an earlier test by 38 in VN."}, "notes": ["The spectrum is that of independent particles, without local fields or spin–orbit coupling. The free electrons' damping isn't calculated, but taken as 0.1 eV. The transitions between bands are smeared by 0.1 eV, and their lifetimes, which would smooth peaks and dips, are left out.", "A reflectance is a flat surface's at normal incidence, and the colour is that of its mirror reflection in daylight. They and ε are means over polarisations. The film is free-standing and has that mean ε, and the sunlight is AM1.5G. The sphere is far smaller than the wavelength, and a value for a range is a mean over photon energy.", "The lowest plasmon is taken as the first energy at which ε₁ rises through zero with an ε₂ under 2, or under 5 if that zero is sharp. The strongest peak of energy loss can lie far higher."], "caution": "Some of these results are doubtful; see the notes after them.", "values": {"unscreened_plasma_energy_of_free_electrons_eV": 1.59, "least_unscreened_plasma_energy_over_polarisations_eV": 0.28, "polarisation_of_plasmon_and_onset": "along c", "lowest_plasmon_eV": 0.66, "interband_onset_eV": null, "width_of_clear_window_above_plasmon_eV": 0.54, "reflectance_percent": {"450 nm": 46, "550 nm": 42, "633 nm": 40, "650 nm": 40}, "permittivity_at_633_nm": {"ε1": 16, "ε2": 9.6}, "interband_ε2": {"0.5 eV": 0.18, "0.75 eV": 0.22, "1 eV": 1.3, "1.25 eV": 4.8, "1.5 eV": 6.9, "2 eV": 9.9, "3 eV": 15, "5 eV": 11}, "colour_CIELAB": {"L*": 71, "a*": 1, "b*": -4, "C*": 4}, "sunlight_absorbed_by_an_opaque_piece_percent": 59, "daylight_through_a_10_nm_film_percent": 30, "width_of_hyperbolic_range_eV": 0.3, "absorption_of_a_small_sphere_in_water_um2_per_um3": {"400 to 700 nm": 6.9, "700 to 1350 nm": 1.7}, "mean_interband_ε2_from_800_to_2500_nm": 2.6}, "structure": {"cell": {"a": 9.45, "c": 4.59}, "sites": [["Ba", "1a", 0, 0, 0], ["Mo", "3j", 0.192, 0.4923, 0], ["Mo", "3k", 0.1583, 0.6354, 0.5], ["Te", "3j", 0.4065, 0.3646, 0], ["Te", "3k", 0.0244, 0.2946, 0.5]], "relaxed_in": "r²SCAN+rVV10", "starting_structure": "a calculated one from the Alexandria database"}, "ground_state": {"method": "r²SCAN+rVV10", "program": "dft", "energy_above_hull_meV_per_atom": 0, "magnetic_order": "none"}, "notes_on_the_results": {"notes": ["The free electrons' plasma energy is 1.59 eV (0.3 across c and 2.7 along c). The plasmon is given for light polarised along c, where the crystal conducts best. With the transitions between bands, the lowest plasmon lies at 0.66 eV, where that polarisation's ε₁ rises through zero and ε₂, with the free electrons' part, is 2.7. With such a loss a zero counts only if its width is under a fifth of its energy, and this one's width is 0.09 eV, which depends on the assumed damping. By axis, the lowest plasmons are: none under 8 eV (a zero at 4.82 eV is too damped) across c and 0.66 eV along c.", "Up to 8 eV, the mean ε₂ of the transitions between bands has a local peak of 16 at 3.2 eV. For light polarised along c, the ε₂ of the transitions between bands is already over 1 at 0.3 eV, the lowest energy that is looked at, so no onset is given. But it falls under 1 higher up. Counting only energies below 5 eV, it stays there longest from 0.40 eV, and that stretch ends at 1.20 eV. It stays under 1 from the plasmon up to 1.20 eV, which is a clear window of 0.54 eV.", "At 633 nm, depending on the polarisation, it reflects 39% across c and 43% along c, a contrast of 4 points.", "Between 0.5 and 5 eV, a small sphere of it in water absorbs with its most prominent peak at 0.61 eV, where its cross-section for each volume is 6.4 μm² per μm³ and ε is −3.0 + 3.4i for the polarisation that absorbs most. By 5 eV that cross-section has risen further, to 44. The sphere's plasmon needs ε₁ near −3.5 and a small ε₂.", "From 0.3 eV, the lowest energy that is looked at, to 0.60 eV the crystal is hyperbolic: ε₁ is negative for one polarisation and positive for another, and in both larger in size than ε₂. The loss matters least at 0.40 eV, where ε is 14 + 0.16i across c and −29 + 12i along c. Its upper end is set by the negative ε₁, and just beyond it ε is −3.0 + 3.4i along c.", "Its free electrons move almost only along one direction. Such a metal often opens a gap by a Peierls distortion, which needs a larger cell or less symmetry than the relaxation allows.", "The remaining notes are on the crystal's structure and ground state.", "The ground state's bands, in r²SCAN+rVV10, touch or overlap only slightly, and that functional can close a real gap."]}, "run_times": {"this_property": ["r²SCAN+rVV10 single point with independent-particle optics (13 atoms, 128 k-points, 228 bands, k·p interpolation between the k-points): 3.9 min on 4 vCPUs (AMD EPYC)."]}}